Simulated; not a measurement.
{"formula": "C4H2KN5O6", "space_group": "P2_1/c", "property": "spin–orbit splittings at the band edges", "method": {"name": "r²SCAN with spin–orbit coupling", "program": "dft", "known_error": "In our tests on 11 semiconductors with no atom heavier than tellurium, r²SCAN's split-off energies were typically 5% under the measured ones (in Carrier and Wei, arXiv:cond-mat/0403409), while its gaps are usually too narrow, and its spin splittings have had only one test against measurement (Sakano et al., arXiv:1205.3005)."}, "notes": ["The bands, and so the gap, were made self-consistent with spin–orbit coupling, with no atom moved.", "The crystal has an inversion, which with time reversal keeps every level twofold, so no band's spins are split.", "Coordinates of k are in the reciprocal axes of the conventional cell.", "The remaining notes are on the crystal's structure and ground state.", "The gap in r²SCAN+rVV10 is typically 20 to 30% too narrow, by our tests."], "structure": {"cell": {"a": 7.799, "b": 7.685, "c": 13.489, "beta": 96.31}, "sites": [["K", "4e", 0.2165, 0.0663, 0.0848], ["C", "4e", 0.0736, 0.5493, 0.1428], ["C", "4e", 0.2574, 0.5721, 0.1655], ["C", "4e", 0.3563, 0.5754, 0.2602], ["C", "4e", 0.3819, 0.5993, 0.1011], ["O", "4e", 0.0615, 0.7357, 0.5297], ["O", "4e", 0.0913, 0.2114, 0.7178], ["O", "4e", 0.1501, 0.5258, 0.364], ["O", "4e", 0.161, 0.5879, 0.8013], ["O", "4e", 0.1807, 0.1406, 0.4468], ["O", "4e", 0.4062, 0.5987, 0.4296], ["N", "4e", 0.0055, 0.589, 0.8123], ["N", "4e", 0.02, 0.1543, 0.4247], ["N", "4e", 0.3004, 0.566, 0.3568], ["N", "4e", 0.4646, 0.1119, 0.3424], ["N", "4e", 0.4761, 0.0977, 0.2455], ["H", "4e", 0.3694, 0.6123, 0.0212], ["H", "4e", 0.3439, 0.1178, 0.3666]], "relaxed_in": "r²SCAN+rVV10", "starting_structure": "a measured one from the Crystallography Open Database"}, "values": {"r²SCAN_gap_without_the_coupling_eV": 2.05, "r²SCAN_gap_with_the_coupling_eV": 2.05, "valence_top_at": "near k = (0.21, 0, 0.38)", "conduction_bottom_at": "Γ", "valence_spin_splitting_meV": 0, "valence_spin_splitting_coefficient_α_eV_Å": 0, "conduction_spin_splitting_meV": 0, "conduction_spin_splitting_coefficient_α_eV_Å": 0}, "ground_state": {"method": "r²SCAN+rVV10", "program": "dft", "energy_above_hull_meV_per_atom": 688, "magnetic_order": "none"}, "notes_on_the_results": {"notes": ["Without the coupling, neither edge is a threefold level that lies clear of the other bands, so no split-off energy is given."]}, "run_times": {"this_property": ["r²SCAN single point, 2 runs (72 atoms): 6 s (12 k-points) and 22 s (60 k-points) on 16 vCPUs (AMD EPYC).", "r²SCAN single point with band energies, 2 runs (72 atoms, 12 k-points): 15 s (bands at 17 k-points) and 28 s (bands at 43 k-points) on 16 vCPUs (AMD EPYC).", "r²SCAN+SOC single point with band energies (72 atoms, 12 k-points, with a search for the band edges over many further k-points): 35 s on 16 vCPUs (AMD EPYC).", "Together these used 28 vCPU-minutes."]}}